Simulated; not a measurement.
{"material": "amorphous Ta₂O₅", "defect": "Cr in place of Ta", "method": "These results are calculated by density functional theory, in the hybrid HSE06 unless a key names another functional. The film is modelled by 6 periodic cells, with no surface, which were chosen from 8 for a low energy and a wide gap. First the learned potential PET-MAD-S 1.6 quenched them from the melt at about 70 K/ps, with springs to keep hot anions from pairing. r²SCAN then aged each by keeping whichever of over 100 local disturbances lowered it, and r²SCAN+rVV10 relaxed it to zero stress. Plain r²SCAN then relaxed its atoms once more. Each site is a random Ta atom of a cell. The film only relaxes about the defect, and isn't melted or annealed with it, so an impurity that was there during growth may be bonded otherwise. Our plane-wave PAW DFT code relaxed each charge at fixed volume and spin, first in r²SCAN (500 eV) from distorted starts and from the neighbouring charges' structures, and then in HSE06 (450 eV) from the best of those, at Γ. Spin–orbit coupling and zero-point motion are left out. Charged cells have Kumagai and Oba's correction, and vertical levels that of Gake et al., both in our own code, with the film's dielectric constants from perturbation theory in r²SCAN, at Γ in one to three of its cells.", "known_error": "In our tests, mostly on vacancies, H and main-group guests in oxides and nitrides, a site's thermodynamic level in HSE06 moved by 0.05 eV in VASP at the same structures (root mean square), by 0.2 in a cell four times as large, and by 0.2 with 60% more starts, which moved a mean of six sites by 0.1. Most hardly moved, and a few by 1 eV or more. Those starts moved HSE06's vertical levels by 0.4 eV, and formation energies in both HSE06 and r²SCAN by 0.2, apart from two sites in Si₃N₄. Where we compared them, HSE06's gaps of such cells lay from about 1.5 eV under measured ones (SiO₂ and AlN) to about 1 over (Nb₂O₅), so whether a level near an edge is in a real film's gap isn't settled.", "check_against_measurements": "In HSE06, eleven vertical levels in amorphous oxides were 0.9 eV from measured absorption, photoemission and detrapping energies (root mean square), which misses our bar of 0.6, though an absorption also has the attraction that these leave out. The error in a change was 1.2 eV, against 2.1 for predicting none. HSE06's thermodynamic levels in two silicate glasses failed against redox potentials in melts: under 80% of pairs were in order, and changes were worse than predicting none. A melt compensates each charge and these cells don't, and the errors follow the defect's charge, by about 1 eV for each unit.", "definitions": "A level is the Fermi level at which two relaxed charges are equal in energy, whatever barrier lies between them. A vertical level keeps the atoms of its first charge, and has no attraction between electron and hole. Each method's edges are its own highest filled and lowest empty levels of the same cell with nothing added. They can be tail states, and they and the film's own traps can lie on the miscoordinated atoms that a fast quench leaves. U is the level at which a charge gains an electron less that at which it loses one. It is given only at sites where every carrier is on or beside the defect, and the spin on the Cr changes in both steps with no bond between anions made or broken, so its mean needn't be the difference of the mean levels. A carrier counts as spread if under about half of it lies in a sphere of 15 atoms' volume. So small a cell can't hold a shallow, hydrogen-like state. A state with no unpaired electron is spin-restricted. Each method has its own state of each charge, which is the lowest that it found, except that one with a spread carrier has to be 0.7 eV lower to count, and one with a carrier trapped elsewhere 0.5 eV. Charges that weren't tried can be lower, as the film itself can trap further carriers. A bond is any contact within 0.45 Å of the covalent radii's sum that no third atom bridges at over 80°. Formation energies have the Fermi level at the method's own valence edge, and exchange atoms with bcc Cr and bcc Ta. They leave out what the glass itself gained, where undoing the defect shows a gain. If the Cr held all the change, its formal valence would be the charge plus 5. An atom's spin or share is that in its Voronoi cell.", "charges_tried": ["+1", "0", "−1", "−2", "−3"], "site": "5 of 6", "place_angstrom": [9.44, 8.26, 5.37], "bonds_of_the_Ta_that_was_there_in_r2scan": "O at 1.88, O at 1.91, O at 1.99, O at 2.02, O at 2.08, O at 2.23 Å", "the_host_cells_atoms_by_number_of_bonds_in_r2scan": {"O": {"2": 46, "3": 28, "4": 1}, "Ta": {"5": 4, "6": 22, "7": 4}}, "structure_before_relaxing_made_from_the_r2scan_host": {"lattice_angstrom": [[11.188, -0.169, 0.145], [-0.169, 11.082, -0.002], [0.145, -0.003, 11.201]], "positions_angstrom": {"O1": [6.1, 0.51, 3.44], "O2": [3.11, 2.19, 7.35], "O3": [4.38, 4.87, 0.02], "O4": [6.13, 5.09, 5.58], "O5": [0.82, 10.47, 2.0], "O6": [4.6, 9.61, 4.82], "O7": [9.09, 10.78, 1.97], "O8": [0.57, 0.98, 8.39], "O9": [0.73, 4.13, 7.54], "O10": [9.71, 7.68, 3.4], "O11": [3.5, 2.63, 1.59], "O12": [9.59, 8.35, 9.29], "O13": [4.01, 9.97, 1.25], "O14": [8.76, 10.92, 9.41], "O15": [4.6, 9.09, 10.07], "O16": [3.33, 5.51, 2.93], "O17": [3.1, 0.1, 9.02], "O18": [5.71, 1.5, 1.23], "O19": [4.59, 2.23, 10.13], "O20": [6.05, 4.83, 8.09], "O21": [6.39, 0.8, 9.21], "O22": [9.71, 0.14, 6.88], "O23": [9.81, 6.3, 5.38], "O24": [10.11, 3.0, 6.06], "O25": [3.86, 6.84, 5.2], "O26": [0.37, 4.98, 4.87], "O27": [10.15, 3.55, 3.37], "O28": [6.95, 10.17, 12.5], "O29": [2.79, 3.98, 9.33], "O30": [-0.03, 6.55, 7.56], "O31": [8.14, 2.35, 8.05], "O32": [9.14, 8.61, 0.85], "O33": [0.93, 9.66, 8.52], "O34": [7.57, 3.11, 5.21], "O35": [7.09, 9.66, 7.77], "O36": [0.01, 6.6, 10.35], "O37": [0.49, 1.55, 3.14], "O38": [0.89, 6.17, 2.88], "O39": [8.79, 1.08, 3.94], "O40": [1.52, 7.44, 5.15], "O41": [5.89, 5.18, 2.36], "O42": [2.36, 9.25, 3.44], "O43": [8.45, 7.59, 7.0], "O44": [1.82, 1.86, 10.88], "O45": [2.09, 7.64, 9.39], "O46": [1.74, 10.23, 5.74], "O47": [2.69, 7.3, 1.06], "O48": [7.92, 6.28, 9.79], "O49": [4.79, 10.83, 7.16], "O50": [7.19, 0.45, 6.14], "O51": [6.9, 3.79, 10.48], "O52": [0.43, 8.21, 1.3], "O53": [1.65, 4.66, 0.56], "O54": [2.71, 4.32, 5.5], "O55": [5.72, 6.98, 11.16], "O56": [10.16, 5.57, 1.59], "O57": [7.99, 1.14, 0.3], "O58": [3.09, 0.8, 3.71], "O59": [7.5, 2.82, 2.52], "O60": [0.53, 1.07, 5.44], "O61": [8.24, 5.35, 3.58], "O62": [7.25, 9.03, 10.39], "O63": [5.06, 3.07, 3.88], "O64": [3.33, 8.65, 7.23], "O65": [7.87, 9.23, 5.02], "O66": [10.68, -0.37, -0.19], "O67": [5.18, 7.85, 2.11], "O68": [5.91, 7.12, 8.54], "O69": [3.61, 5.64, 7.52], "O70": [5.64, 2.48, 7.24], "O71": [10.62, 9.77, 4.23], "O72": [2.04, 9.85, 10.88], "O73": [10.64, 8.9, 6.71], "O74": [8.71, 4.79, 7.34], "O75": [5.92, 7.94, 6.22], "Ta76": [8.67, 10.23, 11.2], "Ta77": [4.54, 1.67, 2.87], "Ta78": [6.48, 2.0, 10.72], "Ta79": [6.83, 4.14, 3.71], "Ta80": [2.9, 3.38, -0.1], "Ta81": [3.0, 8.69, 5.35], "Ta82": [2.57, 3.99, 7.44], "Ta83": [1.21, 0.3, 10.06], "Ta84": [7.77, 7.99, 8.67], "Ta85": [10.18, 5.46, 3.55], "Ta86": [0.65, 6.26, 0.85], "Ta87": [8.11, 0.46, 7.83], "Ta88": [3.06, 9.19, 9.05], "Ta89": [5.53, 8.94, 0.55], "Ta90": [11.35, 10.69, 7.07], "Ta91": [5.21, 6.3, 6.72], "Ta92": [6.24, 5.57, 9.9], "Ta93": [4.51, 6.12, 1.58], "Ta94": [7.18, 3.6, 6.96], "Ta95": [10.26, 9.18, 2.29], "Ta96": [4.57, 1.22, 8.19], "Ta97": [10.3, 2.02, 4.45], "Ta98": [7.61, 0.88, 2.38], "Ta99": [10.47, 4.8, 6.7], "Ta100": [0.14, 7.77, 8.89], "Ta101": [1.36, 0.01, 3.9], "Ta102": [2.2, 5.79, 4.43], "Ta103": [6.16, 9.85, 5.91], "Ta104": [2.3, 9.15, 1.49], "Cr105": [9.44, 8.26, 5.37]}}, "gap_in_hse06_ev": 4.89, "gap_in_r2scan_ev": 3.77, "levels": [{"charges": "+1/0", "above_valence_edge_in_hse06_ev": 1.68, "below_conduction_edge_in_hse06_ev": 3.21, "above_valence_edge_in_r2scan_ev": 1.36}, {"charges": "0/−1", "above_valence_edge_in_hse06_ev": 2.03, "below_conduction_edge_in_hse06_ev": 2.85, "above_valence_edge_in_r2scan_ev": 1.58}, {"charges": "−1/−2", "above_valence_edge_in_hse06_ev": 2.39, "below_conduction_edge_in_hse06_ev": 2.5, "above_valence_edge_in_r2scan_ev": 2.02}, {"charges": "−2/−3", "above_valence_edge_in_hse06_ev": 3.52, "below_conduction_edge_in_hse06_ev": 1.37, "above_valence_edge_in_r2scan_ev": 3.07}], "vertical_levels": [{"from_charge": "+1", "to_charge": "0", "above_valence_edge_in_hse06_ev": 3.11, "below_conduction_edge_in_hse06_ev": 1.78}, {"from_charge": "0", "to_charge": "+1", "above_valence_edge_in_hse06_ev": 0.26, "below_conduction_edge_in_hse06_ev": 4.63}, {"from_charge": "0", "to_charge": "−1", "above_valence_edge_in_hse06_ev": 3.72, "below_conduction_edge_in_hse06_ev": 1.16}, {"from_charge": "−1", "to_charge": "0", "above_valence_edge_in_hse06_ev": 0.54, "below_conduction_edge_in_hse06_ev": 4.35}, {"from_charge": "−1", "to_charge": "−2", "above_valence_edge_in_hse06_ev": 4.08, "below_conduction_edge_in_hse06_ev": 0.8}, {"from_charge": "−2", "to_charge": "−1", "above_valence_edge_in_hse06_ev": 1.06, "below_conduction_edge_in_hse06_ev": 3.82}, {"from_charge": "−2", "to_charge": "−3", "above_valence_edge_in_hse06_ev": 5.15, "below_conduction_edge_in_hse06_ev": -0.26, "notes_on_hse06": ["Here it lies within the conduction band."]}, {"from_charge": "−3", "to_charge": "−2", "above_valence_edge_in_hse06_ev": 1.9, "below_conduction_edge_in_hse06_ev": 2.99}], "u_by_charge_in_hse06_ev": {"0": 0.36, "−1": 0.35, "−2": 1.13}, "states_in_hse06": [{"charge": "+1", "unpaired_electrons": 0, "lowest_of_the_charges_tried_at_fermi_levels": "below 1.68 eV", "formation_energy_in_r2scan_ev": 3.69, "correction_included_in_hse06_ev": -0.07, "bonds_of_the_added_Cr": "O at 1.53, O at 1.62, O at 1.67, O at 1.69 Å", "other_minima": [{"uncorrected_energy_over_this_in_hse06_ev": 0.21, "unpaired_electrons": 0}], "unpaired_electrons_tried_in_either_method": [0], "starts": {"HSE06": 2, "r²SCAN": 9}, "largest_force_ev_per_angstrom": 0.024, "relaxed_positions_of_atoms_that_moved_over_0.15_angstrom": {"O10": [9.77, 7.52, 3.12], "O17": [3.02, 0.27, 9.1], "O22": [9.61, -0.09, 6.89], "O31": [8.15, 2.17, 7.87], "O32": [9.32, 8.71, 0.71], "O35": [7.04, 9.45, 7.99], "O36": [0.29, 6.74, 10.32], "O43": [8.37, 7.32, 7.22], "O45": [2.23, 7.78, 9.0], "O48": [7.78, 6.23, 9.99], "O49": [4.6, 10.69, 7.71], "O50": [6.96, 0.04, 6.21], "O55": [5.58, 7.03, 11.12], "O57": [8.06, 1.25, 0.4], "O62": [7.27, 8.96, 10.56], "O64": [3.71, 8.62, 7.09], "O65": [8.52, 8.77, 5.13], "O66": [10.62, -0.16, -0.2], "O71": [10.81, 9.81, 4.13], "O73": [10.61, 8.72, 6.8], "O75": [6.09, 7.85, 6.07], "Ta84": [7.78, 7.92, 9.03], "Ta87": [8.04, 0.28, 7.85], "Ta88": [3.2, 9.4, 8.9], "Ta92": [6.07, 5.53, 9.9], "Ta96": [4.55, 1.41, 8.39], "Ta100": [0.3, 7.77, 8.77], "Ta103": [5.65, 9.67, 6.41], "Cr105": [9.35, 7.87, 6.06]}}, {"charge": "0", "unpaired_electrons": 1, "carriers": "on or beside the defect", "lowest_of_the_charges_tried_at_fermi_levels": "above 1.68 eV and below 2.03 eV", "formation_energy_in_r2scan_ev": 5.05, "bonds_of_the_added_Cr": "O at 1.53, O at 1.74, O at 1.78, O at 1.79 Å", "atoms_with_most_spin": [{"atom": "Cr105", "spin": 1.06}, {"atom": "O65", "spin": -0.18, "from_the_added_atom_angstrom": 1.5, "bonds": "Cr at 1.53 Å"}], "unpaired_electrons_tried_in_either_method": [1], "starts": {"HSE06": 1, "r²SCAN": 11}, "largest_force_ev_per_angstrom": 0.023, "relaxed_positions_of_atoms_that_moved_over_0.15_angstrom": {"O10": [9.93, 7.58, 3.37], "O17": [3.02, 0.26, 9.15], "O22": [9.61, -0.08, 6.88], "O23": [9.69, 6.21, 5.47], "O31": [8.11, 2.14, 7.87], "O35": [7.02, 9.45, 8.0], "O36": [0.27, 6.77, 10.32], "O43": [8.46, 7.36, 7.26], "O45": [2.2, 7.78, 9.01], "O48": [7.8, 6.21, 9.96], "O49": [4.56, 10.69, 7.7], "O50": [6.93, 0.04, 6.22], "O62": [7.28, 8.94, 10.55], "O64": [3.68, 8.62, 7.09], "O65": [8.39, 8.82, 5.19], "O71": [10.77, 9.89, 4.18], "O73": [10.67, 8.73, 6.86], "O74": [8.7, 4.63, 7.42], "O75": [6.08, 7.84, 6.1], "Ta84": [7.83, 7.88, 8.94], "Ta87": [8.04, 0.25, 7.86], "Ta88": [3.18, 9.39, 8.9], "Ta92": [6.08, 5.52, 9.89], "Ta95": [10.32, 9.14, 2.43], "Ta96": [4.52, 1.4, 8.4], "Ta100": [0.26, 7.82, 8.75], "Ta103": [5.64, 9.66, 6.43], "Cr105": [9.4, 7.91, 5.91]}}, {"charge": "−1", "unpaired_electrons": 2, "carriers": "on or beside the defect", "lowest_of_the_charges_tried_at_fermi_levels": "above 2.03 eV and below 2.39 eV", "formation_energy_in_r2scan_ev": 6.64, "correction_included_in_hse06_ev": 0.18, "bonds_of_the_added_Cr": "O at 1.76, O at 1.76, O at 1.82, O at 1.86, O at 2.15 Å", "atoms_with_most_spin": [{"atom": "Cr105", "spin": 1.93}], "unpaired_electrons_tried_in_either_method": [0, 2], "starts": {"HSE06": 1, "r²SCAN": 16}, "largest_force_ev_per_angstrom": 0.026, "relaxed_positions_of_atoms_that_moved_over_0.15_angstrom": {"O10": [9.88, 7.74, 3.55], "O23": [9.58, 6.23, 5.46], "O26": [0.34, 5.2, 4.98], "O27": [10.22, 3.67, 3.44], "O37": [0.65, 1.72, 3.14], "O39": [8.86, 1.18, 3.86], "O43": [8.39, 7.49, 7.16], "O65": [7.87, 9.03, 5.1], "O71": [10.7, 10.08, 4.07], "O73": [10.47, 8.87, 6.49], "Ta85": [10.2, 5.61, 3.62], "Ta90": [11.29, 10.58, 6.95], "Cr105": [9.22, 8.01, 5.58]}}, {"charge": "−2", "unpaired_electrons": 3, "carriers": "on or beside the defect", "lowest_of_the_charges_tried_at_fermi_levels": "above 2.39 eV and below 3.52 eV", "formation_energy_in_r2scan_ev": 8.66, "correction_included_in_hse06_ev": 0.42, "bonds_of_the_added_Cr": "O at 1.88, O at 1.91, O at 1.92, O at 1.93, O at 1.99 Å", "atoms_with_most_spin": [{"atom": "Cr105", "spin": 2.74}], "unpaired_electrons_tried_in_either_method": [1, 3], "starts": {"HSE06": 1, "r²SCAN": 12}, "largest_force_ev_per_angstrom": 0.041, "relaxed_positions_of_atoms_that_moved_over_0.15_angstrom": {"O5": [1.52, 10.98, 1.79], "O8": [0.51, 0.79, 8.32], "O10": [9.55, 7.66, 3.53], "O13": [4.05, 10.04, 1.08], "O23": [9.87, 6.15, 5.43], "O33": [0.87, 9.49, 8.33], "O36": [0.09, 6.76, 10.52], "O37": [0.72, 1.8, 3.17], "O43": [8.25, 7.35, 7.05], "O44": [1.77, 1.91, 10.74], "O45": [2.12, 7.54, 9.25], "O52": [0.45, 8.42, 1.49], "O56": [10.26, 5.74, 1.68], "O58": [3.3, 0.88, 3.87], "O60": [0.43, 0.93, 5.35], "O65": [7.73, 9.2, 4.94], "O71": [10.94, 10.0, 3.67], "O72": [1.93, 9.71, 10.71], "O73": [10.4, 8.92, 6.33], "O75": [5.81, 7.98, 6.33], "Ta86": [0.83, 6.35, 0.96], "Ta90": [11.25, 10.44, 6.9], "Ta95": [10.03, 8.98, 2.36], "Ta101": [1.5, 0.14, 3.79], "Ta104": [2.32, 9.35, 1.44], "Cr105": [9.05, 7.9, 5.44]}}, {"charge": "−3", "unpaired_electrons": 4, "carriers": "on or beside the defect", "lowest_of_the_charges_tried_at_fermi_levels": "above 3.52 eV", "formation_energy_in_r2scan_ev": 11.73, "correction_included_in_hse06_ev": 0.78, "bonds_of_the_added_Cr": "O at 1.96, O at 1.97, O at 2.02, O at 2.07 Å", "atoms_with_most_spin": [{"atom": "Cr105", "spin": 3.71}], "unpaired_electrons_tried_in_either_method": [0, 2, 4], "starts": {"HSE06": 1, "r²SCAN": 14}, "largest_force_ev_per_angstrom": 0.04, "relaxed_positions_of_atoms_that_moved_over_0.15_angstrom": {"O2": [3.14, 2.06, 7.28], "O9": [0.81, 4.01, 7.46], "O17": [3.06, 0.32, 9.28], "O22": [9.65, -0.05, 6.87], "O23": [9.72, 5.98, 5.39], "O29": [2.9, 3.85, 9.26], "O30": [0.03, 6.41, 7.59], "O33": [1.07, 9.87, 8.58], "O36": [0.15, 6.8, 10.29], "O43": [8.3, 7.35, 7.11], "O44": [1.7, 1.97, 10.89], "O45": [2.13, 7.81, 9.17], "O49": [4.53, 10.59, 7.71], "O50": [6.91, 0.42, 6.35], "O64": [3.21, 8.63, 7.14], "O65": [7.61, 9.26, 4.81], "O71": [10.7, 9.89, 4.17], "O73": [10.9, 8.77, 7.06], "O74": [8.77, 4.63, 7.49], "Ta82": [2.62, 3.87, 7.35], "Ta88": [3.14, 9.43, 8.93], "Ta95": [10.26, 9.13, 2.44], "Ta96": [4.56, 1.25, 8.35], "Ta100": [0.25, 7.91, 8.64], "Cr105": [8.84, 7.73, 5.25]}}]}